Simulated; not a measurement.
{"series": "Exchange of hydroxide, oxide or water for C₂H₂O₄, to give M(IV) with 1 × oxalate, at a net charge of +2", "what_changes": "the element M", "about": "These values are gathered from the members' own records, and the series may have further members that aren't given here. A pair of members is compared in the methods that have both. The methods disagree on it if two put it in opposite orders, each by more than any stated margin, and it's otherwise too close to tell if one is within that margin. Signs are counted likewise. A percentage is null where the mean size is within the margin. Agreement between methods doesn't show that they're right.", "quantities": [{"quantity": "log₁₀ K of exchange, with 12 outer waters", "methods_and_checks": ["Single points in def2-TZVPD and SMD water, with any CCSD(T) in a local approximation (DLPNO) and near its basis limit, on B3LYP-D4's structures and vibrations of the lowest forms that a learned potential proposed, at 25 °C. Any CCSD(T) has ωB97M-V's outer waters. All methods share their arrangements, which scatter by about 6 kJ/mol a solute, so small differences between members may be chance. We found too few measured constants of this sort to check it. As a rough guide, this is the check of our binding constants. Against 553 binding constants that were measured, or follow from measured constants, ωB97M-V's values with 12 outer waters were 2.5 powers of ten off on average (50% of their mean size), with a mean error of +1.8.", {"for": ["Ti"], "about": "The local approximation can err more for a metal's oxo ions than for other species. On seven such reactions it was within 0.04 eV of canonical CCSD(T) for four, and off by 1.0, 2.2 and 2.3 powers of ten for the rest, the last being for HMnO₄'s pKa with no outer waters, which it puts at −2.0 against the canonical −4.3 (about 50% off)."}], "members": [{"member": "Ti", "note": "[TiO(H₂O)₅]²⁺ + C₂H₂O₄ ⇌ [TiO(C₂H₂O₄)(H₂O)₄]²⁺ + H₂O. Its record lists a doubt.", "ωB97M-V": 2.1, "PBE0-D3(BJ)": 1.9, "r²SCAN-D4": 2.3}, {"member": "Zr", "note": "[Zr(OH)₂(H₂O)₆]²⁺ + C₂H₂O₄ ⇌ [Zr(C₂O₄)(H₂O)₆]²⁺ + 2 H₂O.", "ωB97M-V": 8.0, "PBE0-D3(BJ)": 9.6, "r²SCAN-D4": 7.6, "CCSD(T)": 10.3}, {"member": "Hf", "note": "[Hf(OH)₂(H₂O)₆]²⁺ + C₂H₂O₄ ⇌ [Hf(C₂O₄)(H₂O)₆]²⁺ + 2 H₂O.", "ωB97M-V": 12.9, "PBE0-D3(BJ)": 13.8, "r²SCAN-D4": 11.9, "CCSD(T)": 14.4}]}, {"quantity": "log₁₀ K of exchange, with no outer waters", "methods_and_checks": ["Single points in def2-TZVPD and SMD water, with any CCSD(T) in a local approximation (DLPNO) and near its basis limit, on B3LYP-D4's structures and vibrations of the lowest forms that a learned potential proposed, at 25 °C. Each species' form was chosen by ωB97M-V, allowing for outer waters, and so needn't be its lowest without them, or in another method. We found too few measured constants of this sort to check it. As a rough guide, this is the check of our binding constants. Against 553 binding constants that were measured, or follow from measured constants, ωB97M-V's values with no outer waters were 9.3 powers of ten off on average (185% of their mean size), with a mean error of +9.3.", {"for": ["Ti"], "about": "The local approximation can err more for a metal's oxo ions than for other species. On seven such reactions it was within 0.04 eV of canonical CCSD(T) for four, and off by 1.0, 2.2 and 2.3 powers of ten for the rest, the last being for HMnO₄'s pKa with no outer waters, which it puts at −2.0 against the canonical −4.3 (about 50% off)."}], "members": [{"member": "Ti", "note": "[TiO(H₂O)₅]²⁺ + C₂H₂O₄ ⇌ [TiO(C₂H₂O₄)(H₂O)₄]²⁺ + H₂O. Its record lists a doubt.", "ωB97M-V": -4.3, "PBE0-D3(BJ)": -3.8, "r²SCAN-D4": -4.0, "LC-ωPBE-D3(BJ)": -4.1}, {"member": "Zr", "note": "[Zr(OH)₂(H₂O)₆]²⁺ + C₂H₂O₄ ⇌ [Zr(C₂O₄)(H₂O)₆]²⁺ + 2 H₂O.", "ωB97M-V": 10.6, "PBE0-D3(BJ)": 10.8, "r²SCAN-D4": 9.8, "LC-ωPBE-D3(BJ)": 11.8, "CCSD(T)": 12.9}, {"member": "Hf", "note": "[Hf(OH)₂(H₂O)₆]²⁺ + C₂H₂O₄ ⇌ [Hf(C₂O₄)(H₂O)₆]²⁺ + 2 H₂O.", "ωB97M-V": 12.0, "PBE0-D3(BJ)": 12.1, "r²SCAN-D4": 10.9, "LC-ωPBE-D3(BJ)": 13.1, "CCSD(T)": 13.4}]}, {"quantity": "the product's shortest bond from the centre to that ligand, in Å", "methods_and_checks": ["B3LYP-D4 in C-PCM water, with no outer waters. Each species' form was chosen by ωB97M-V, allowing for outer waters, and so needn't be its lowest without them, or in another method."], "members": [{"member": "Ti", "note": "In [TiO(C₂H₂O₄)(H₂O)₄]²⁺.", "B3LYP-D4": 2.446}, {"member": "Zr", "note": "In [Zr(C₂O₄)(H₂O)₆]²⁺.", "B3LYP-D4": 2.107}, {"member": "Hf", "note": "In [Hf(C₂O₄)(H₂O)₆]²⁺.", "B3LYP-D4": 2.118}]}]}